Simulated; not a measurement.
{"formula": "La2TiRh4Si3", "space_group": "P-4m2", "property": "electric field gradients and quadrupole couplings", "method": {"name": "r²SCAN", "program": "dft", "known_error": "In our tests on 74 crystals, 83 quadrupole couplings of various elements lay typically 10% from the measured ones, and within 25% four times in five, though small ones can be far off."}, "notes": ["The gradients are for atoms at rest. Vzz is the tensor's principal value of largest size. A coupling is the size of eQVzz/h, for the isotope's tabulated quadrupole moment Q (Stone, IAEA, INDC(NDS)-0833, 2021). A site's number counts its element's sites in the structure's order."], "caution": "Some of these results are doubtful; see the notes after them.", "values": {"sites": {"La": {"Vzz_1e21_V_per_m2": -5.74, "asymmetry": 0.9, "Vzz_axis": "at right angles to c", "isotope": "139La", "quadrupole_coupling_size_MHz": 28.6, "highest_NQR_line_MHz": 5.6}, "Ti": {"Vzz_1e21_V_per_m2": 3.28, "asymmetry": 0.0, "isotope": "49Ti", "quadrupole_coupling_size_MHz": 19.6, "highest_NQR_line_MHz": 4.2}, "Rh1": {"Vzz_1e21_V_per_m2": 2.21, "asymmetry": 0.0}, "Rh2": {"Vzz_1e21_V_per_m2": 1.34, "asymmetry": 0.0}, "Rh3": {"Vzz_1e21_V_per_m2": 18.7, "asymmetry": 0.35}, "Si1": {"Vzz_1e21_V_per_m2": -0.51, "asymmetry": 0.0}, "Si2": {"Vzz_1e21_V_per_m2": -1.51, "asymmetry": 0.29}}}, "structure": {"cell": {"a": 4.146, "c": 10.414}, "sites": [["La", "2g", 0, 0.5, 0.253], ["Ti", "1a", 0, 0, 0], ["Rh", "1c", 0.5, 0.5, 0.5], ["Rh", "1d", 0, 0, 0.5], ["Rh", "2g", 0, 0.5, 0.8621], ["Si", "1b", 0.5, 0.5, 0], ["Si", "2g", 0, 0.5, 0.6205]], "relaxed_in": "r²SCAN", "starting_structure": "a guess, made by putting other elements into another crystal's structure, and relaxing or resizing it with learned potentials"}, "ground_state": {"method": "r²SCAN", "program": "dft", "energy_above_hull_meV_per_atom": 0, "magnetic_order": "none"}, "notes_on_the_results": {"notes": ["At Ti, Rh1, Rh2, Rh3, Si1 and Si2, a coarser mesh of k-points may change the gradient by up to a quarter, or by 0.04 × 10²¹ V/m² where it is small.", "Where the asymmetry is near 1, Vzz's sign and axis say little."]}, "run_times": {"this_property": ["r²SCAN single point with electric field gradients (10 atoms, 2,250 k-points): 32 s on 16 vCPUs (AMD EPYC).", "r²SCAN single point with electric field gradients (10 atoms, 1,014 k-points): 52 s on 4 vCPUs (AMD EPYC).", "Together these used 12 vCPU-minutes."]}}